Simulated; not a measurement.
{"formula": "La4ZnIn2", "space_group": "R-3m", "property": "Bader charges", "method": {"name": "r²SCAN, with Bader's analysis of the density", "program": "our DFT code", "known_error": "In our tests on over 100 crystals, our DFT code's and VASP's mean charges of an element differed by 0.01 e in the median, and by about 0.3 e at most, in perchlorates, where our DFT code's match a calculation with all the electrons."}, "notes": ["Sites are numbered by element in the order of the structure's list, and are given only where an element's atoms differ by 0.05 e or more.", "A Bader charge is not an oxidation state: in a salt it's usually smaller, and in an alloy it also counts how the atoms share the space.", "Our own script averages the atoms' charges, and gives any maximum of the density on a bond between two like atoms of a non-metal or metalloid to those atoms.", "Electrons between the atoms, as in an electride, count as an atom's unless the density has a maximum there."], "caution": "The crystal's structure or ground state is in some doubt; see the notes after the results.", "structure": {"cell": {"a": 5.478, "c": 26.758}, "sites": [["La", "6c", 0, 0, 0.1245], ["La", "6c", 0, 0, 0.3753], ["Zn", "3a", 0, 0, 0], ["In", "6c", 0, 0, 0.2498]], "relaxed_in": "r²SCAN", "starting_structure": "a calculated one from the Alexandria database"}, "values": {"mean_charges_e": {"La": 1.13, "Zn": -0.85, "In": -1.83}, "charges_of_unlike_sites_e": {"La1": 1.1, "La2": 1.16}, "mean_basin_volumes_Å3": {"La": 29.4, "Zn": 27.2, "In": 43.6}}, "ground_state": {"method": "r²SCAN", "program": "our DFT code", "energy_above_hull_meV_per_atom": 97, "magnetic_order": "antiferromagnetic", "kind_of_order_is_decided_in_this_method": false}, "notes_on_the_results": {"notes": ["The remaining notes are on the crystal's structure and ground state.", "The magnetic order is undecided, since the lowest states are too close to rank with confidence. DFT often gives a metal weak moments that the real one lacks, so this one's may not be real."]}, "run_times": {"this_property": ["Our DFT code, r²SCAN single point with Bader charges (14 atoms, 256 k-points, spin-polarised): 84 s on 16 vCPUs (Intel Xeon)."]}}